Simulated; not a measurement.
{"formula": "Cs(NH3)NH2", "space_group": "Pnma", "property": "point defect", "of": {"defect": "interstitial H"}, "method": {"name": "r²SCAN supercell at one k-point, searched from several starting structures in PBEsol, corrected for its size, and set against HSE06's band edges", "program": "VASP 6.6.1, with our DFT code for the band edges and the permittivity, and pydefect 0.10.1 for the correction", "known_error": "Hydrogen's levels were 0.07 eV from measured ones on average in eight semiconductors, though in wide gaps it came out deep where a shallow state is also seen; formation energies were 0.5 eV off for Schottky and Frenkel pairs, nearly all in halides, and a like calculation of neutral oxygen vacancies was 0.8 eV off."}, "notes": ["Only its likeliest places were calculated, so a lower one may have been missed. Only the nearest neighbours are listed, so longer bonds may be left out. HSE06 often makes so wide a gap too narrow, by a few tenths of an eV or, in the widest, by over 2 eV, so levels may lie further from one edge or both than is given, and one just inside the true gap may be missed. The edges' error also passes into the formation energies of charged states, and of those with a shallow or localised carrier.", "The remaining notes are on the crystal's structure and ground state.", "The gap in r²SCAN is typically 20 to 30% too narrow, by our tests."], "caution": "The crystal's structure or ground state is in some doubt; see the notes after the results.", "values": {"host_band_gap_eV": 3.93, "stable_charges": [1, -1], "transition_levels": [{"charges": "+1/-1", "above_valence_band_eV": 3.05, "below_conduction_band_eV": 0.88}], "formation_energy_with_fermi_level_at_valence_band_top_eV": {"+1": -2.07, "0": 1.55, "-1": 4.03}, "formation_energy_with_fermi_level_in_mid_gap_eV": -0.11, "growth_for_these_energies": {"chemical_potentials_from_elements_at_0_K_eV": {"H": -0.2}, "in_equilibrium_with": ["solid Cs₃(NH₃)₂(NH₂)₃ (structure by analogy)", "solid Cs₃(NH₃)₄H₃ (structure by analogy)"]}}, "structure": {"cell": {"a": 7.167, "b": 5.336, "c": 9.915}, "sites": [["Cs", "4c", 0.2205, 0.25, 0.071], ["N", "4c", 0.1426, 0.25, 0.376], ["N", "4c", 0.4945, 0.25, 0.7398], ["H", "4c", 0.1252, 0.25, 0.4784], ["H", "4c", 0.1362, 0.25, 0.756], ["H", "4c", 0.2849, 0.25, 0.3667], ["H", "8d", 0.0488, 0.5933, 0.2928]], "relaxed_in": "r²SCAN", "starting_structure": "a calculated one from the Materials Project"}, "ground_state": {"method": "r²SCAN", "program": "our DFT code", "energy_above_hull_meV_per_atom": 0, "magnetic_order": "none"}, "notes_on_the_results": {"notes": ["Charges from +1 to −1 were calculated, in a supercell of 128 atoms whose images lie 12.2 Å apart. There, at one mean-value k-point, away from Γ, VASP relaxed about 17 defect structures with PBEsol, and then, with r²SCAN, the best at each charge that the defect held. A relaxation stops, often at its first step in the second functional, once it is predicted to gain under 4 meV more in the first or 8 meV in the second, and that gain is counted. One that runs out of steps may have up to 50 meV left. The size correction (after Kumagai and Oba) uses a static permittivity of 5.5 to 9.7 by axis.", "Aligned by the mean electrostatic potential, HSE06's valence-band top lies 0.62 eV below r²SCAN's, and its conduction-band bottom 0.17 eV above r²SCAN's, whose gap is 3.14 eV with the supercell's settings. Unless it is said below, a deep level stays put while those edges move, so its depth changes by that edge's shift.", "The level (+1/−1) takes more than one electron at once (negative U), and there the charge 0 lies 0.57 eV higher.", "At a charge of +1, it has 1 N at 1.03 Å, and 2 H atoms have moved 1.1 Å away from it. At a charge of −1, it has 2 H at 1.52 to 1.60 Å, and 3 H atoms have moved 0.8 to 1.0 Å off their sites.", "By these energies the crystal can't form from H₂ and N₂ at 1000 K and 1 bar (−0.71 eV for H and −1.03 eV for N), so the growth that needs the least of those gases is taken, whether or not it is the best. From H₂ gas at 1000 K and 1 bar, whatever else that would form, H⁺ costs −1.56 eV with the Fermi level at the valence-band top.", "With the Fermi level less than 2.07 eV above the valence-band top its energy is below zero, so it would form until it had pushed the Fermi level back.", "At −1 the search also started from H₂, which this H may form by taking one of the host's protons. Where that left a charge with several likely forms, r²SCAN relaxed each, and chose among them. A lower form that none of the starts leads to isn't ruled out.", "The remaining notes are on the crystal's structure and ground state.", "Learned potentials relaxed some other structures of this formula and put them higher, and DFT didn't calculate them, so one may still be lower."]}, "run_times": {"this_property": ["Our DFT code, r²SCAN single point (32 atoms, 36 k-points): 10 s on 4 vCPUs (Intel Xeon).", "Our DFT code, HSE06 single point with band energies (32 atoms, 18 k-points, bands at 2 k-points): 38 s on 16 vCPUs (AMD EPYC).", "Our DFT code, r²SCAN single point with band energies (32 atoms, 64 k-points, bands at 4 k-points): 4 s on 16 vCPUs (AMD EPYC).", "Our DFT code, r²SCAN DFPT Γ-point phonons, permittivity and Born charges with their ground state (32 atoms, 36 k-points, further k-points of its own for the field's response): 45 s on 16 vCPUs (AMD EPYC).", "pydefect, finite-size charge corrections, 17 runs: 2 to 5 s each on 4 vCPUs, summing to 51 s.", "Its runs, timed or not, include those on the perfect crystal, and any on an element, but not those behind its hull of competing phases."]}}